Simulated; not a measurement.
{"material": "amorphous Ta₆₃Hf₃₇ oxide", "family": "amorphous high-κ oxides", "design": {"base": "Hf", "second": "Ta", "second_percent": 63, "third": null, "third_percent": 0, "fourth": null, "fourth_percent": 0, "nitrogen": 0}, "nominal_atomic_percent": {"Hf": 11.16, "O": 69.83, "Ta": 19.0}, "method": "One cell of this glass, which learned potentials quenched from the melt and DFT then relaxed. One cell's values scatter about the glass's. Springs kept the hot anions from pairing. So fast a quench leaves more disorder than a real glass has, and the composition may really crystallise or unmix. VASP then calculated the cells in r²SCAN+rVV10 at one k-point, without spin. A cell counts as relaxed if no force is over 0.15 eV/Å. A learned potential proposes how the ions follow a strain or a field, and directions in which it slides are pinned. That can leave one cell's modulus a fifth too high. The moduli are Voigt's averages, an upper bound. Neighbours are counted within 1.32 times the cation's usual distance to its three nearest anions, and their means are over the cations. The mean bond length averages each kind of bond's median. The formation energy is from the elements' crystals and molecules, whose runs had their own cutoff and k-meshes, with no correction. The electrons' responses are plain r²SCAN's. The spectrum is of independent electrons on a finer mesh, with the empty bands raised by HSE06's shift. Tauc's line is fitted where α is 30,000 to 200,000 per cm, and no gap is given where it ends well below the cells' lowest transitions. The index is at 633 nm, from ε∞ in a finite field, with that spectrum's dispersion.", "check_against_measurements": {"summary": "Against measurements on dense films and bulk glasses of oxides and oxynitrides, this method's mean error, and its root-mean-square error in a change, were: density 1% low and 5% (45 cases); Young's modulus 18% low and 21% (29 cases); index 1% high and 3% (34 cases); dielectric constant κ 3% low and 37% (76 cases); Tauc gap 13% low and 23% (31 cases, and 1 with no value). Over amorphous materials of all sorts, they were 1% high and 2% for 50 bond lengths, and 1% high and 13% for 53 coordination numbers. No formation energy or thermal conductivity was compared.", "properties": {"density": {"bar": "met", "least_change_taken_as_resolved": "12%"}, "Young's modulus": {"bar": "missed, with an error in a change of 21% (23% among films), against a bar of 11% and 64% for predicting no change", "least_change_taken_as_resolved": "26%"}, "refractive index": {"bar": "missed, with an error in a change of 4.1% among films, against a bar of 3.5% and 19% for predicting no change", "least_change_taken_as_resolved": "7%"}, "dielectric constant κ": {"bar": "missed, with an error in a change of 37% (45% among films), against a bar of 15% and 90% for predicting no change", "least_change_taken_as_resolved": "57%"}, "Tauc gap": {"bar": "missed, with an error in a change of 23%, against a bar of 9% and 39% for predicting no change", "least_change_taken_as_resolved": "26%"}, "mean bond length": {"bar": "missed, with an error in a change of 2.7% among films, against a bar of 2% and 22% for predicting no change", "least_change_taken_as_resolved": "4%"}, "mean coordination number": {"bar": "missed, with an error in a change of 13% (15% among films), against a bar of 10% and 69% for predicting no change", "least_change_taken_as_resolved": "17%"}}}, "atoms_in_the_cell": {"Hf": 11, "O": 67, "Ta": 18}, "density_g_per_cm3": 8.259, "youngs_modulus_gpa": 116.793, "mean_coordination": 5.897, "mean_bond_length_angstrom": 2.02, "formation_energy_ev_per_atom": -3.255, "bulk_modulus_gpa": 97.017, "shear_modulus_gpa": 44.942, "failures": [], "structure_from_the_learned_potential": {"cubic_cell_side_angstrom": 10.84, "positions_angstrom": {"Hf": [[5.349, 0.913, 1.692], [6.151, 1.64, 8.906], [7.785, 3.008, 0.93], [7.38, 3.25, 3.982], [1.932, 9.53, 0.959], [7.477, 9.489, 7.952], [9.926, 10.741, 10.824], [1.299, 4.864, 8.655], [2.2, 8.694, 8.425], [5.276, 8.709, 10.142], [6.102, 5.99, 1.28]], "O": [[2.335, 0.513, 0.113], [6.843, 7.132, 5.541], [3.962, 7.828, 8.155], [7.082, 9.632, 3.643], [0.836, 7.875, 1.552], [10.463, 1.967, 6.837], [9.064, 8.156, 2.465], [4.139, 1.757, 9.327], [6.84, 9.73, 6.043], [1.025, 4.553, 6.509], [0.132, 0.941, 9.286], [9.395, 0.303, 3.584], [6.187, 1.947, 0.084], [5.311, 2.678, 4.446], [6.928, 1.806, 2.481], [6.993, 7.76, 0.401], [2.516, 10.797, 4.64], [9.242, 6.524, 9.797], [3.256, 5.112, 8.86], [4.124, 7.317, 4.103], [5.944, 10.433, 9.051], [5.086, 0.214, 3.679], [6.583, 5.417, 8.499], [0.615, 2.529, 1.403], [4.613, 5.548, 6.696], [3.601, 1.779, 2.362], [0.811, 2.217, 4.333], [1.062, 4.947, 10.63], [10.144, 3.842, 8.815], [9.244, 2.766, 2.62], [3.137, 2.358, 5.885], [9.475, 10.157, 5.994], [1.752, 4.723, 2.427], [10.244, 5.675, 2.513], [4.365, 5.493, 2.002], [0.418, 9.046, 4.256], [6.399, 7.993, 8.594], [9.047, 1.685, 10.62], [4.349, 9.192, 5.472], [4.929, 6.656, 10.447], [2.917, 9.228, 2.63], [6.3, 7.47, 2.824], [6.637, 4.548, 5.436], [1.77, 2.786, 8.197], [8.062, 0.759, 8.094], [7.752, 1.712, 5.312], [8.862, 9.422, 9.594], [1.708, 6.985, 3.908], [0.912, 6.922, 8.587], [8.298, 10.413, 1.134], [8.798, 5.303, 7.352], [2.6, 10.625, 8.085], [9.073, 8.001, 7.408], [7.031, 4.458, 2.388], [9.784, 7.074, 5.106], [5.478, 2.753, 7.351], [5.613, 9.857, 1.051], [3.197, 8.886, 10.331], [9.314, 4.267, 0.321], [0.261, 9.285, 7.791], [6.953, 4.69, 10.783], [3.454, 4.509, 4.665], [0.269, 10.804, 1.661], [0.493, 9.139, 10.221], [1.796, 8.338, 6.249], [8.949, 4.459, 4.641], [7.784, 3.036, 8.943]], "Ta": [[5.817, 8.33, 4.598], [10.105, 8.019, 9.074], [2.705, 8.798, 4.504], [1.229, 2.785, 6.21], [3.73, 1.336, 4.166], [7.477, 8.913, 1.817], [8.311, 5.8, 5.698], [10.629, 8.634, 6.029], [10.739, 7.39, 3.025], [9.542, 2.015, 8.56], [10.667, 1.532, 2.862], [3.073, 5.663, 3.33], [4.806, 6.153, 8.513], [8.088, 10.822, 4.906], [8.256, 4.913, 9.278], [0.175, 4.368, 1.278], [2.407, 1.205, 9.232], [4.877, 3.829, 5.974]]}}, "structure_relaxed_by_dft": {"cubic_cell_side_angstrom": 10.816, "positions_angstrom": {"Hf": [[5.302, 0.939, 1.686], [6.145, 1.62, 8.874], [7.767, 2.984, 0.915], [7.375, 3.27, 3.966], [1.923, 9.495, 0.971], [7.461, 9.448, 7.931], [9.902, 10.706, 10.799], [1.325, 4.862, 8.638], [2.195, 8.667, 8.415], [5.247, 8.688, 10.11], [6.073, 5.97, 1.271]], "O": [[2.384, 0.504, 0.136], [6.866, 7.117, 5.501], [3.993, 7.872, 8.157], [7.053, 9.622, 3.63], [0.832, 7.837, 1.54], [10.474, 1.965, 6.82], [9.019, 8.145, 2.461], [4.142, 1.747, 9.287], [6.814, 9.702, 6.027], [1.008, 4.575, 6.515], [0.159, 0.949, 9.29], [9.359, 0.335, 3.58], [6.173, 1.924, 0.076], [5.278, 2.748, 4.397], [6.898, 1.832, 2.47], [6.971, 7.746, 0.385], [2.502, 10.766, 4.606], [9.201, 6.515, 9.801], [3.272, 5.125, 8.811], [4.093, 7.26, 4.14], [5.94, 10.383, 9.034], [5.089, 0.266, 3.677], [6.571, 5.37, 8.482], [0.626, 2.503, 1.37], [4.612, 5.577, 6.65], [3.56, 1.789, 2.357], [0.858, 2.232, 4.309], [1.063, 4.924, 10.606], [10.122, 3.824, 8.793], [9.247, 2.776, 2.594], [3.155, 2.322, 5.923], [9.444, 10.139, 5.967], [1.725, 4.705, 2.433], [10.182, 5.653, 2.5], [4.364, 5.433, 2.047], [0.439, 9.036, 4.233], [6.398, 7.932, 8.568], [9.026, 1.674, 10.578], [4.336, 9.19, 5.44], [4.905, 6.629, 10.429], [2.941, 9.17, 2.614], [6.226, 7.484, 2.79], [6.644, 4.554, 5.44], [1.783, 2.808, 8.197], [8.046, 0.73, 8.047], [7.69, 1.731, 5.312], [8.837, 9.4, 9.561], [1.682, 6.96, 3.901], [0.916, 6.915, 8.588], [8.281, 10.412, 1.127], [8.794, 5.285, 7.366], [2.574, 10.604, 8.084], [9.059, 7.958, 7.373], [7.045, 4.483, 2.383], [9.783, 7.062, 5.076], [5.5, 2.742, 7.323], [5.594, 9.856, 1.046], [3.176, 8.845, 10.32], [9.29, 4.241, 0.294], [0.247, 9.269, 7.784], [6.927, 4.66, 10.758], [3.356, 4.465, 4.719], [0.281, 10.765, 1.661], [0.486, 9.123, 10.209], [1.792, 8.311, 6.247], [8.966, 4.424, 4.657], [7.771, 3.003, 8.918]], "Ta": [[5.8, 8.308, 4.581], [10.082, 7.992, 9.057], [2.682, 8.763, 4.488], [1.247, 2.806, 6.195], [3.7, 1.358, 4.171], [7.428, 8.916, 1.798], [8.316, 5.778, 5.702], [10.602, 8.626, 6.012], [10.687, 7.368, 3.016], [9.523, 1.997, 8.535], [10.666, 1.524, 2.854], [3.053, 5.628, 3.359], [4.84, 6.169, 8.473], [8.04, 0.004, 4.898], [8.269, 4.881, 9.278], [0.168, 4.343, 1.282], [2.397, 1.21, 9.228], [4.875, 3.836, 5.965]]}}, "run_times": ["melt and quench on the learned potential PET-MAD-S 1.6 (with VASP's single points, to correct its pressure), 5 runs (96 to 103 atoms): 3,017 to 7,471 s each on 4 vCPUs (AMD EPYC, Intel Xeon).", "r²SCAN+rVV10 relaxation in VASP, 6 runs (96 to 103 atoms): 338 to 2,321 s each on 16 vCPUs (AMD EPYC, Intel Xeon).", "r²SCAN response to a field in VASP, 4 runs (96 to 103 atoms): 864 to 2,999 s each on 16 vCPUs (AMD EPYC, Intel Xeon).", "r²SCAN+rVV10 force constants in VASP, 4 runs (96 to 103 atoms): 497 to 712 s each on 16 vCPUs (AMD EPYC, Intel Xeon).", "r²SCAN+rVV10 elastic constants in VASP, 6 runs (96 to 103 atoms): 759 to 1,683 s each on 16 vCPUs (AMD EPYC, Intel Xeon).", "HSE06 levels in VASP, 4 runs (96 to 103 atoms): 157 to 416 s each on 16 vCPUs (AMD EPYC, Intel Xeon).", "r²SCAN optical spectrum in VASP, 4 runs (96 to 103 atoms): 509 to 1,037 s each on 16 vCPUs (AMD EPYC, Intel Xeon).", "melt and quench on the learned potential PET-MAD-S 1.6 (103 atoms): 3,947 s on 4 vCPUs (Intel Xeon)."]}